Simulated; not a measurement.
{"formula": "Al2Si4O11", "space_group": "P-1", "property": "self-trapping of a carrier as a small polaron", "of": {"carrier": "electron"}, "method": {"name": "r²SCAN+rVV10 supercell at one k-point, searched from several distortions in PBEsol, with the carrier's self-interaction avoided by taking its energy from an orbital of the distorted, neutral cell and its forces from a run with a twentieth of it", "program": "VASP 6.6.1, with our DFT code for the permittivities", "known_error": "In 34 cases in oxides and halides, of which only three were free holes, it agreed with measurement on whether a carrier traps itself."}, "notes": ["A starting distortion around a single atom was calculated for Si, and for no other element.", "Only a few of the crystal's bonds and sites were distorted, so a trap elsewhere isn't ruled out.", "The remaining notes are on the crystal's structure and ground state.", "The gap in r²SCAN+rVV10 is typically 20 to 30% too narrow, by our tests."], "structure": {"cell": {"a": 5.182, "b": 5.189, "c": 9.364, "alpha": 85.86, "beta": 79.27, "gamma": 61.36}, "sites": [["Al", "2i", 0.1879, 0.1873, -0.0002], ["Si", "2i", 0.2324, 0.5103, 0.7021], ["Si", "2i", 0.4129, 0.137, 0.2993], ["O", "1a", 0, 0, 0], ["O", "2i", 0.0613, 0.2812, 0.3687], ["O", "2i", 0.1163, 0.4895, 0.8749], ["O", "2i", 0.3998, 0.1813, 0.6319], ["O", "2i", 0.461, 0.6432, 0.6755], ["O", "2i", 0.449, 0.0757, 0.1259]], "relaxed_in": "r²SCAN+rVV10", "starting_structure": "a measured one from the Crystallography Open Database"}, "values": {"trapping_energy_eV": 0.0}, "ground_state": {"method": "r²SCAN+rVV10", "program": "our DFT code", "energy_above_hull_meV_per_atom": 56, "magnetic_order": "none"}, "notes_on_the_results": {"notes": ["The supercell has 68 atoms, and its images lie 10.4 Å apart. In that cell, at one mean-value k-point, away from Γ, VASP relaxed three starting distortions with PBEsol, in which none bound the electron, and then the likeliest of them with r²SCAN+rVV10. In r²SCAN+rVV10, at that k-point, the undistorted cell's lowest empty orbital is 74% on O, 18% on Si and 9% on Al, counting only what lies within spheres about the atoms, which would miss much of it if it is s-like.", "No self-trapped electron was found. From the likeliest starting structure it spread too far to count as localised in both functionals, even when the forces that it exerts on the atoms were artificially increased. So the trapping energy is given as 0. A large polaron, wider than the cell, isn't ruled out."]}, "run_times": {"this_property": ["Our DFT code, r²SCAN single point (17 atoms, 60 k-points): 8 s on 4 vCPUs (AMD EPYC).", "Our DFT code, r²SCAN single point (17 atoms, 196 k-points): 7 s on 16 vCPUs (AMD EPYC).", "Our DFT code, r²SCAN single point with band energies (17 atoms, 60 k-points, bands at 132 k-points): 7 s on 16 vCPUs (AMD EPYC).", "Our DFT code, r²SCAN single point with band energies (17 atoms, 60 k-points, bands at 7 k-points): 7 s on 4 vCPUs (AMD EPYC).", "Our DFT code, r²SCAN DFPT Γ-point phonons, permittivity and Born charges with their ground state (17 atoms, 60 k-points, further k-points of its own for the field's response): 27 s on 16 vCPUs (AMD EPYC).", "pydefect, finite-size charge corrections, 2 runs: 3 s each on 4 vCPUs (AMD EPYC)."]}}